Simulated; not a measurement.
{"formula": "Sr2GeO4", "space_group": "P2_1/c", "property": "point defect", "of": {"defect": "Tb on Sr's site", "site": ["Sr", "4e", 0.0193, 0.0028, 0.3002]}, "method": {"name": "HSE06 supercell at one k-point, with the atoms relaxed from where r²SCAN left them after a search in PBEsol, and corrected for its size, with r²SCAN's changes of energy in a larger supercell of 252 atoms, with the 4f electrons of Tb held in the core, as many as Tb³⁺ has", "program": "VASP 6.6.1, with our DFT code for the band gap and the permittivities, and pydefect 0.10.1 for the correction", "known_error": "This sort of defect wasn't checked systematically, but donors' levels deeper than 0.1 eV were 0.3 eV from measured ones on average, and anion vacancies' 0.5 eV; any level at which the 4f shell of Tb gains or loses an electron is missing, and so is any charge that needs one; those tests had no larger supercell and no relaxation in the hybrid."}, "notes": ["The remaining notes are on the crystal's structure and ground state.", "The gap in r²SCAN is typically 20 to 30% too narrow, by our tests."], "caution": "Some of these results are doubtful; see the notes after them.", "structure": {"cell": {"a": 5.843, "b": 7.218, "c": 11.095, "beta": 116.92}, "sites": [["Sr", "4e", 0.0193, 0.0028, 0.3002], ["Sr", "4e", 0.2994, 0.6535, 0.571], ["Ge", "4e", 0.347, 0.217, 0.5821], ["O", "4e", 0.1437, 0.1693, 0.1379], ["O", "4e", 0.2653, 0.1709, 0.9253], ["O", "4e", 0.2754, 0.5176, 0.061], ["O", "4e", 0.3268, 0.7472, 0.3081]], "relaxed_in": "r²SCAN", "starting_structure": "a calculated one from the Materials Project"}, "values": {"host_band_gap_eV": 5.53, "stable_charges": null, "transition_levels": [{"charges": "+1/-1", "above_valence_band_eV": null, "below_conduction_band_eV": null}]}, "ground_state": {"method": "r²SCAN", "program": "our DFT code", "energy_above_hull_meV_per_atom": 0, "magnetic_order": "none"}, "notes_on_the_results": {"notes": ["Charges from +1 to −1 were calculated, in a supercell of 112 atoms whose images lie 12.3 Å apart. There, at one mean-value k-point, away from Γ, VASP relaxed 39 defect structures with PBEsol, and then, with r²SCAN, the best at each charge that the defect held. A relaxation stops, often at its first step in the second functional, once it is predicted to gain under 4 meV more in the first or 8 meV in the second, and that gain is counted. One that runs out of steps may have up to 50 meV left. The size correction (after Kumagai and Oba) uses a static permittivity of 11.3 to 13.6 by axis. Each of two sites of Sr had its own search through the charges. The numbers here are for the site Sr1, on which the defect costs least in r²SCAN, to within 0.05 eV, at a charge of 0.", "VASP then relaxed the perfect cell and four of the defect's structures in HSE06, on the same lattice. The perfect cell's atoms moved by up to 0.03 Å, which gained 0.08 eV, and the defect's structures were given the same moves beforehand. The valence-band top is the perfect cell's highest level, moved by r²SCAN's step from its k-point to the true top. The gap of 5.53 eV is HSE06's by our DFT code on r²SCAN's structure, plus the 0.01 eV by which relaxing widened it at the cell's k-point.", "With r²SCAN, VASP also relaxed the states that are stable or nearly so in a larger supercell, of 252 atoms whose images lie 15.6 Å apart, and corrected them likewise. That changed their energies by 0.00 eV at +1, 0.00 eV at 0 and −0.04 eV at −1. HSE06 wasn't run in that cell, and its energies at those charges are given the same changes.", "As the Fermi level rises through the gap, the defect's charge seems to go from +1 to −1. (+1/−1) isn't settled: at a charge of 0, the study in r²SCAN, with self-interaction taken out, traps its electron, and the hybrid binds it less than that study does, and by under 0.6 eV if at all, starting from a structure from that study. Whatever that state's energy, the charges +1 and −1 cross 4.63 eV above the valence-band top and 0.90 eV below the conduction-band bottom, so the donor level is at least that deep. The charge of −1 may not be stable at all, since the state at a charge of 0 may lie lower.", "Counting from the valence-band top, the study from r²SCAN's energies, in HSE06's gap of 5.52 eV on r²SCAN's structure, has (+1/0) at 4.39 eV; (0/−1) unsettled at 4.82 eV. That study's energy at a charge of 0 isn't plain r²SCAN's, whose self-interaction tends to spread a carrier. The trapped electron's energy is taken from its orbital, as calculated in the same structure without that carrier. Not all of that study's levels are settled.", "At a charge of +1, it has 8 O at 2.34 to 2.61 Å, where Sr had 8 O at 2.53 to 2.80 Å. At a charge of −1, it has 8 O at 2.19 to 2.88 Å, where Sr had 8 O at 2.53 to 2.80 Å, and one O atom has moved 1.4 Å off its site.", "The defect's own relaxation in HSE06 gained 0.00 eV at +1 and 0.03 eV at −1. With self-interaction taken out, the study in r²SCAN traps an electron 1.13 eV from the conduction-band bottom, at a charge of 0. Methods can differ by half an eV or more on such a carrier, even on one structure.", "The 4f electrons of Tb are held in the core, so any band edge, level or trapping that they would bring is left out. At a charge of −1 the extra electrons spread widely from each of the search's usual starting structures that settled in PBEsol, whose conduction band lies too low. So four distorted starting structures were relaxed again at a k-point where that band lies 0.67 eV higher. The lowest structure that kept those electrons localised was relaxed in r²SCAN at the usual k-point, and kept them there too.", "The levels on the other site are only for information, and are from r²SCAN's energies in the first supercell, counted from HSE06's valence-band top. On Sr2 it costs 0.15 eV more in mid-gap, and has (+1/0) at 4.54 eV; (0/−1) unsettled at 4.93 eV.", "These further numbers aren't settled. A state at a charge of 0 isn't counted, since a carrier is bound less than in r²SCAN with its self-interaction taken out. If it is counted, then by HSE06's own states, at +1, 0 and −1, the metastable (+1/0) lies 0.42 eV below the conduction-band bottom.", "This Tb has its usual valence at a charge of +1, so at −1 the last electrons may be trapped on the host's atoms beside it. Only the nearest neighbours are listed, so longer bonds may be left out. An element's sites are numbered in the order in which the structure lists them.", "HSE06 often makes so wide a gap too narrow, by a few tenths of an eV or, in the widest, by over 2 eV, so levels may lie further from one edge or both than is given, and one just inside the true gap may be missed.", "Another form of this crystal is 1 meV per atom lower, so this one may be unstable to a distortion that this supercell can't hold."]}, "run_times": {"this_property": ["Our DFT code, r²SCAN single point (28 atoms, 24 k-points): 16 s on 4 vCPUs (AMD EPYC).", "Our DFT code, HSE06 single point with band energies (28 atoms, 18 k-points, bands at 7 k-points): 3.9 min on 16 vCPUs (AMD EPYC).", "Our DFT code, r²SCAN single point with band energies (28 atoms, 48 k-points, bands at 4 k-points): 10 s on 16 vCPUs (AMD EPYC).", "Our DFT code, r²SCAN DFPT Γ-point phonons, permittivity and Born charges with their ground state (28 atoms, 24 k-points, further k-points of its own for the field's response): 3.1 min on 4 vCPUs (Intel Xeon 6975P-C).", "pydefect, finite-size charge corrections, 55 runs: 2 to 8 s each on 4 vCPUs, summing to 2.4 min.", "Its runs, timed or not, include those on the perfect crystal, and the semilocal search for the defect's structures."]}}